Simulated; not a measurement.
{"formula": "LiCaPO4", "space_group": "P31c", "property": "refractive index and optical absorption", "method": {"name": "r²SCAN by independent particles, moved to HSE06's gap, without excitons, local fields, phonons or spin–orbit coupling", "program": "dft", "known_error": "In our tests on 54 crystals with direct gaps over 1.2 eV, it missed the refractive index measured below the gap by 3% on average, while Abbe numbers were about a quarter too high, and absorption near the edge was often only half the measured."}, "notes": ["The onsets share the error of HSE06's gap. In our tests on 19 crystals other than halides to which it gave over 6 eV, HSE06 missed the measured gap, mostly an edge of absorption, by 0.65 eV on average, and was usually too narrow.", "The remaining notes are on the crystal's structure and ground state.", "The gap in r²SCAN is typically 20 to 30% too narrow, by our tests."], "structure": {"cell": {"a": 7.493, "c": 9.98}, "sites": [["Li", "6c", 0.0415, 0.234, 0], ["Ca", "6c", 0.0157, 0.533, 0.2226], ["P", "2a", 0, 0, 0.245], ["P", "2b", "1/3", "2/3", 0.5002], ["P", "2b", "1/3", "2/3", 0.9287], ["O", "2a", 0, 0, 0.3998], ["O", "2b", "1/3", "2/3", 0.0829], ["O", "2b", "1/3", "2/3", 0.3452], ["O", "6c", 0.1036, 0.8786, 0.1917], ["O", "6c", 0.1646, 0.4589, 0.5543], ["O", "6c", 0.2144, 0.4464, 0.8718]], "relaxed_in": "r²SCAN", "starting_structure": "a measured one from the Crystallography Open Database"}, "values": {"refractive_index_at_long_wavelengths": 1.62, "electronic_permittivity": 2.63, "refractive_index_at_589_nm": 1.64, "refractive_index_at_589_nm_by_polarisation": {"across c": 1.64, "along c": 1.63}, "birefringence_at_long_wavelengths": 0.001, "birefringence_at_589_nm": 0.001, "abbe_number": 75, "onset_of_direct_absorption_at_1_per_μm_eV": 7.9, "onset_above_band_gap_eV": 0.95, "onset_of_direct_absorption_at_10_per_μm_eV": 8.38, "direct_absorption_at_589_nm_per_μm": 0, "efficiency_of_an_ideal_solar_cell_0.5_μm_thick_by_direct_absorption_percent": 0.0}, "ground_state": {"method": "r²SCAN", "program": "dft", "energy_above_hull_meV_per_atom": 4, "magnetic_order": "none"}, "notes_on_the_results": {"notes": ["Every transition is moved up by 1.15 eV, which makes the least direct gap 6.94 eV, as in HSE06. That is also its band gap.", "The transition across r²SCAN's least direct gap, at Γ, is weak: its Kane energy 2|p|²/m is 0.01 eV, as a mean over polarisations (0.00 across c and 0.04 along c). That is summed over the 2 transitions within about 0.03 eV of the lowest. The first transition at that point whose mean Kane energy is 1 eV or more lies 1.11 eV higher.", "Direct absorption that is under 1 per μm, but can still matter in a thick piece, begins at the least direct gap of 6.94 eV.", "Some polarisation reaches 1 per μm at 7.87 eV, and at 7.96 eV all of them do, a spread of 0.10 eV. By axis, it is first reached at 7.87 eV across c and 7.96 eV along c.", "Up to 14 eV, the mean ε₂, smoothed, has peaks of 3.3 at 10.4 eV and 3.0 at 12.1 eV."]}, "run_times": {"this_property": ["HSE06 single point with band energies (42 atoms, 12 k-points, bands at 2 k-points): 45 s on 16 vCPUs (AMD EPYC).", "r²SCAN single point with independent-particle optics (42 atoms, 48 k-points, 148 empty bands): 24 min on 4 vCPUs (AMD EPYC).", "r²SCAN single point with independent-particle optics (42 atoms, 48 k-points, 1 k-point for the optics, 109 empty bands): 21 s on 16 vCPUs (AMD EPYC).", "Together these used 1.9 vCPU-hours."]}}